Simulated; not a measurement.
{"series": "Ions by the loss of H from TaH₅₋ₙFₙ, in the gas", "what_changes": "the number of H ligands that F replaces, n", "about": "These values are gathered from the members' own records, and the series may have further members that aren't given here. A pair of members is compared in the methods that have both. The methods disagree on it if two put it in opposite orders, each by more than any stated margin, and it's otherwise too close to tell if one is within that margin. Signs are counted likewise. A percentage is null where the mean size is within the margin. Agreement between methods doesn't show that they're right.", "quantities": [{"quantity": "the threshold at 0 K of dissociative attachment, with the electron on what is lost, in eV", "methods_and_checks": ["A threshold is the least energy that an electron has to bring for the parts at rest, with no barrier or resonance calculated, and a negative one means that the step gives out energy. Single points in PySCF, in a triple-zeta basis with diffuse functions (quadruple zeta for CCSD(T)), on ωB97X-D3(BJ) structures, with a shared spin–orbit shift and, unless the value is vertical, zero-point energy. A member may never have been made. Each ion has the lowest form that any start reached. Other isomers weren't searched for, and may lie lower. Thresholds of attachment aren't checked against measurements."], "members": [{"member": "e⁻ + TaH5 → TaH4 + H⁻", "ωB97M-V": 1.86, "PBE0-D3(BJ)": 2.01, "r²SCAN-D4": 2.02, "B2GP-PLYP-D3(BJ)": 2.1, "CCSD(T)": 1.96}, {"member": "e⁻ + TaH2F3 → TaHF3 + H⁻", "ωB97M-V": 2.02, "PBE0-D3(BJ)": 2.14, "r²SCAN-D4": 2.15, "B2GP-PLYP-D3(BJ)": 2.27, "CCSD(T)": 2.11}, {"member": "e⁻ + TaHF4 → TaF4 + H⁻", "ωB97M-V": 2.14, "PBE0-D3(BJ)": 2.23, "r²SCAN-D4": 2.21, "B2GP-PLYP-D3(BJ)": 2.36, "CCSD(T)": 2.21}], "agreement": {"margin": 0.05, "all methods": {"on_each_member's_sign": {"agree": 3, "disagree": 0}, "on_each_pair's_order": {"agree": 3, "disagree": 0}}, "PBE0-D3(BJ) against ωB97M-V": {"on_each_member's_sign": {"agree": 3, "disagree": 0}, "on_each_pair's_order": {"agree": 3, "disagree": 0}, "mean_difference": 0.12, "mean_absolute_difference_as_percent_of_the_mean_size": 6.0, "mean_absolute_difference_in_changes_between_members_as_percent_of_their_mean_size": 21.4}, "r²SCAN-D4 against ωB97M-V": {"on_each_member's_sign": {"agree": 3, "disagree": 0}, "on_each_pair's_order": {"agree": 3, "disagree": 0}, "mean_difference": 0.12, "mean_absolute_difference_as_percent_of_the_mean_size": 6.0, "mean_absolute_difference_in_changes_between_members_as_percent_of_their_mean_size": 32.1}, "B2GP-PLYP-D3(BJ) against ωB97M-V": {"on_each_member's_sign": {"agree": 3, "disagree": 0}, "on_each_pair's_order": {"agree": 3, "disagree": 0}, "mean_difference": 0.237, "mean_absolute_difference_as_percent_of_the_mean_size": 11.8, "mean_absolute_difference_in_changes_between_members_as_percent_of_their_mean_size": 10.7}, "CCSD(T) against ωB97M-V": {"on_each_member's_sign": {"agree": 3, "disagree": 0}, "on_each_pair's_order": {"agree": 3, "disagree": 0}, "mean_difference": 0.0867, "mean_absolute_difference_as_percent_of_the_mean_size": 4.3, "mean_absolute_difference_in_changes_between_members_as_percent_of_their_mean_size": 10.7}}}, {"quantity": "the threshold at 0 K of dissociative ionisation, in eV", "methods_and_checks": ["A threshold is the least energy that an electron has to bring for the parts at rest, with no barrier or resonance calculated, and a negative one means that the step gives out energy. Single points in PySCF, in a triple-zeta basis with diffuse functions (quadruple zeta for CCSD(T)), on ωB97X-D3(BJ) structures, with a shared spin–orbit shift and, unless the value is vertical, zero-point energy. A member may never have been made. Each ion has the lowest form that any start reached. Other isomers weren't searched for, and may lie lower. The check that follows covers only the members that are marked as within it. On 16 measured thresholds of dissociative ionisation (of halomethanes, three hydrides and three carbonyls), ωB97M-V is off by a mean of 0.25 eV (2.1%), which passes the limit of 3% that was set beforehand, as do its trends."], "members": [{"member": "e⁻ + TaH5 → TaH4⁺ + H + 2 e⁻", "ωB97M-V": 10.52, "PBE0-D3(BJ)": 10.48, "r²SCAN-D4": 10.58, "B2GP-PLYP-D3(BJ)": 10.44, "CCSD(T)": 10.53}, {"member": "e⁻ + TaH2F3 → TaHF3⁺ + H + 2 e⁻", "ωB97M-V": 10.46, "PBE0-D3(BJ)": 10.37, "r²SCAN-D4": 10.43, "B2GP-PLYP-D3(BJ)": 10.39, "CCSD(T)": 10.47}], "agreement": {"margin": 0.05, "all methods": {"on_each_member's_sign": {"agree": 2, "disagree": 0}, "on_each_pair's_order": {"agree": 0, "disagree": 0, "too_close_to_tell": 1}}, "PBE0-D3(BJ) against ωB97M-V": {"on_each_member's_sign": {"agree": 2, "disagree": 0}, "on_each_pair's_order": {"agree": 1, "disagree": 0}, "mean_difference": -0.065, "mean_absolute_difference_as_percent_of_the_mean_size": 0.6, "mean_absolute_difference_in_changes_between_members_as_percent_of_their_mean_size": 83.3}, "r²SCAN-D4 against ωB97M-V": {"on_each_member's_sign": {"agree": 2, "disagree": 0}, "on_each_pair's_order": {"agree": 1, "disagree": 0}, "mean_difference": 0.015, "mean_absolute_difference_as_percent_of_the_mean_size": 0.4, "mean_absolute_difference_in_changes_between_members_as_percent_of_their_mean_size": 150.0}, "B2GP-PLYP-D3(BJ) against ωB97M-V": {"on_each_member's_sign": {"agree": 2, "disagree": 0}, "on_each_pair's_order": {"agree": 0, "disagree": 0, "too_close_to_tell": 1}, "mean_difference": -0.075, "mean_absolute_difference_as_percent_of_the_mean_size": 0.7, "mean_absolute_difference_in_changes_between_members_as_percent_of_their_mean_size": 16.7}, "CCSD(T) against ωB97M-V": {"on_each_member's_sign": {"agree": 2, "disagree": 0}, "on_each_pair's_order": {"agree": 1, "disagree": 0}, "mean_difference": 0.01, "mean_absolute_difference_as_percent_of_the_mean_size": 0.1, "mean_absolute_difference_in_changes_between_members_as_percent_of_their_mean_size": 0.0}}}, {"quantity": "the threshold at 0 K of dissociative attachment, with the electron on what remains, in eV", "methods_and_checks": ["A threshold is the least energy that an electron has to bring for the parts at rest, with no barrier or resonance calculated, and a negative one means that the step gives out energy. Single points in PySCF, in a triple-zeta basis with diffuse functions (quadruple zeta for CCSD(T)), on ωB97X-D3(BJ) structures, with a shared spin–orbit shift and, unless the value is vertical, zero-point energy. A member may never have been made. Each ion has the lowest form that any start reached. Other isomers weren't searched for, and may lie lower. Thresholds of attachment aren't checked against measurements."], "members": [{"member": "e⁻ + TaH5 → TaH4⁻ + H", "ωB97M-V": 1.34, "PBE0-D3(BJ)": 1.3, "r²SCAN-D4": 1.33, "B2GP-PLYP-D3(BJ)": 1.43, "CCSD(T)": 1.4}, {"member": "e⁻ + TaH2F3 → TaHF3⁻ + H", "ωB97M-V": 1.54, "PBE0-D3(BJ)": 1.67, "r²SCAN-D4": 1.82, "B2GP-PLYP-D3(BJ)": 1.56, "CCSD(T)": 1.49}], "agreement": {"margin": 0.05, "all methods": {"on_each_member's_sign": {"agree": 2, "disagree": 0}, "on_each_pair's_order": {"agree": 1, "disagree": 0}}, "PBE0-D3(BJ) against ωB97M-V": {"on_each_member's_sign": {"agree": 2, "disagree": 0}, "on_each_pair's_order": {"agree": 1, "disagree": 0}, "mean_difference": 0.045, "mean_absolute_difference_as_percent_of_the_mean_size": 5.9, "mean_absolute_difference_in_changes_between_members_as_percent_of_their_mean_size": 85.0}, "r²SCAN-D4 against ωB97M-V": {"on_each_member's_sign": {"agree": 2, "disagree": 0}, "on_each_pair's_order": {"agree": 1, "disagree": 0}, "mean_difference": 0.135, "mean_absolute_difference_as_percent_of_the_mean_size": 10.1, "mean_absolute_difference_in_changes_between_members_as_percent_of_their_mean_size": 145.0}, "B2GP-PLYP-D3(BJ) against ωB97M-V": {"on_each_member's_sign": {"agree": 2, "disagree": 0}, "on_each_pair's_order": {"agree": 1, "disagree": 0}, "mean_difference": 0.055, "mean_absolute_difference_as_percent_of_the_mean_size": 3.8, "mean_absolute_difference_in_changes_between_members_as_percent_of_their_mean_size": 35.0}, "CCSD(T) against ωB97M-V": {"on_each_member's_sign": {"agree": 2, "disagree": 0}, "on_each_pair's_order": {"agree": 1, "disagree": 0}, "mean_difference": 0.005, "mean_absolute_difference_as_percent_of_the_mean_size": 3.8, "mean_absolute_difference_in_changes_between_members_as_percent_of_their_mean_size": 55.0}}}]}